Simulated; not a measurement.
{"formula": "AlAs", "space_group": "F-43m", "property": "the gap, split-off energies, and Rashba and valley splittings of an insulator", "method": {"name": "a study of the band edges with spin–orbit coupling, starting from the crystal as relaxed in r²SCAN", "program": "dft", "settings": {"functional": "r2SCAN"}, "run_in": "r²SCAN with spin–orbit coupling", "as_run": ["The DFT code calculated the crystal again in r²SCAN with spin–orbit coupling, self-consistently and with no atom moved."], "in_general": "The DFT code finds the band edges self-consistently with spin–orbit coupling, on the ground state's structure. A Rashba or other linear coefficient is half the slope at which the spins' branches part, from where time reversal joins them. In r²SCAN, split-off energies lie typically 5% under the measurements in Carrier and Wei (arXiv:cond-mat/0403409). One giant Rashba splitting matches Sakano's photoemission (arXiv:1205.3005). The gaps are too narrow. The DFT code gives the levels and spins. Our own scripts take their differences and slopes, and take the crystal field out of a split-off energy by Hopfield's model."}, "notes": ["The DFT code calculated the crystal again in r²SCAN with spin–orbit coupling, self-consistently and with no atom moved."], "values": {"band_gap_with_spin–orbit_coupling_in_r²SCAN_in_eV": 1.72, "split-off_energy_of_the_valence_edge_in_r²SCAN_in_eV": 0.293, "spin_splitting_at_the_valence_edge_in_r²SCAN_in_meV": 0, "linear_coefficient_of_the_valence_edge's_spin_splitting_in_r²SCAN_in_eV_Å": null, "share_of_Rashba's_pattern_in_the_valence_edge's_spins_in_r²SCAN_in_%": null, "share_of_the_valence_edge's_spins_on_one_axis_in_r²SCAN_in_%": null, "overall_share_of_the_valence_edge's_spins_on_one_axis_in_r²SCAN_in_%": null, "split-off_energy_of_the_conduction_edge_in_r²SCAN_in_eV": null, "spin_splitting_at_the_conduction_edge_in_r²SCAN_in_meV": 0, "linear_coefficient_of_the_conduction_edge's_spin_splitting_in_r²SCAN_in_eV_Å": 0.01, "share_of_Rashba's_pattern_in_the_conduction_edge's_spins_in_r²SCAN_in_%": 0, "share_of_the_conduction_edge's_spins_on_one_axis_in_r²SCAN_in_%": null, "overall_share_of_the_conduction_edge's_spins_on_one_axis_in_r²SCAN_in_%": null, "valley_splitting_of_the_valence_edge_in_r²SCAN_in_meV": 0}, "structure": {"cell": {"a": 5.678}, "sites": [["Al", "4a", 0, 0, 0], ["As", "4c", 0.25, 0.25, 0.25]], "relaxed_in": "r²SCAN", "starting_structure": "a measured one from the Crystallography Open Database"}, "notes_on_the_results": {"notes": ["Band gap with the coupling: 1.72 eV, indirect, from Γ to X, against 1.81 eV without it.", "Without the coupling, the valence edge at Γ is a threefold level. With it, the edge there is fourfold, counting spins, and a twofold level lies 293 meV lower, which is the split-off energy.", "Without the coupling, the conduction edge isn't a threefold level that lies clear of the other bands, so it gets no split-off energy.", "Spins at the valence edge: the band's two branches lie within 1 meV of each other. At Γ the level is fourfold, or nearly, so no one linear coefficient describes it.", "Spins at the conduction edge: the band's two branches lie within 1 meV of each other. Near X they have no splitting that is linear in k, or one with a coefficient under 0.05 eV Å."]}, "run_times": {"this_calculation": ["r²SCAN+SOC single point with band energies (2 atoms, 6×6×6 k-mesh, with a search for the band edges over many further k-points): 7 s on 4 vCPUs (Intel Xeon)."]}}